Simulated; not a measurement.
{"formula": "BaNb2O6", "space_group": "Pbam", "property": "thermal expansion", "method": {"name": "the quasi-harmonic approximation to first order (Grüneisen's relation), by finite displacements in r²SCAN", "program": "The DFT code for the forces and stresses, with our own scripts for the phonons and their sums", "known_error": "In our test of r²SCAN on 31 insulators without moments, mostly simple and all bonded in three dimensions, which left out unsettled results, the mean coefficient near 300 K was typically 9% from the measured one, and nine in ten were within 20%."}, "notes": ["Wavevectors q are in the reciprocal axes of the conventional cell.", "The remaining notes are on the crystal's structure and ground state.", "A measured crystal that otherwise matches it is reported with a distortion to a lower symmetry, which the calculated one lacks.", "In a wide-gap oxide of Ti, V, Nb, Ta, Mo or W, the gap in r²SCAN is typically 0 to 15% below the measured edge of absorption, by our tests."], "caution": "Some of these results are doubtful; see the notes after them.", "structure": {"cell": {"a": 6.13, "b": 10.47, "c": 3.897}, "sites": [["Ba", "2a", 0, 0, 0], ["Nb", "4h", 0.0447, 0.3483, 0.5], ["O", "4g", 0.0925, 0.3483, 0], ["O", "4h", 0.1136, 0.8048, 0.5], ["O", "4h", 0.1955, 0.5397, 0.5]], "relaxed_in": "r²SCAN", "starting_structure": "a measured one from the Crystallography Open Database"}, "values": {"mean_linear_expansion_at_300_K_1e-6_per_K": null}, "ground_state": {"method": "r²SCAN", "program": "dft", "energy_above_hull_meV_per_atom": 0, "magnetic_order": "none"}, "notes_on_the_results": {"notes": ["The expansion isn't settled, since its modes vary so much over the zone that these wavevectors don't stand for them, to judge by the learned potentials PET-MAD and PET-OMat, on structures that the potentials relaxed and DFT didn't. Also, at the wavevectors that were sampled some modes change so steeply with strain that by 300 K the terms which this first-order theory leaves out are large. The mode most at fault lies at 31 cm⁻¹, with 91% of its kinetic energy on Nb, and has a Grüneisen parameter of 23.2. Taken at face value it gives a mean linear coefficient of 90.4 × 10⁻⁶/K. The numbers that follow may be far off, and aren't counted as results. The phonons are frozen waves at 2 special wavevectors, in supercells of up to 36 atoms, with the crystal pulled and pushed by up to 0.8%. The wavevectors were chosen from the lattice alone, since none of the learned potentials could guide the choice.", "At 300 K the mean linear coefficient is 90.4 × 10⁻⁶/K: −783 along a, −42.1 along b and 1096 along c. The mean coefficient is 87.1 at 100 K and 89.3 at 200 K. By 400 K its length along an axis has changed by over 1.7%, beyond which this first-order theory isn't trusted. At face value, and if the crystal stays solid, it gives 91.0 at 400 K, 91.3 at 500 K, 91.6 at 700 K, 91.8 at 1000 K, 91.8 at 1300 K and an average of 91.4 from 300 to 1000 K, which isn't counted as a result. The modes and the stiffness are kept as at 0 K, so above 300 K a real crystal's coefficient usually rises further than these do.", "At 300 K the coefficient is the mean Grüneisen parameter, 13.40, times the heat capacity, 2.32 J/(K cm³), over three times the bulk modulus, 114.5 GPa by Reuss's bound, all at the volume that zero-point motion gives at 0 K. The first two multiply to the thermal pressure coefficient, by which the pressure rises at fixed volume: 31.08 MPa/K. The full quasi-harmonic approximation, which lets the crystal soften as it swells, runs away by 300 K. Here the full approximation takes each frequency as a straight line in the strain. In our test on seven cubic crystals, a fifth to a third of its rise over the first-order value came from that simplification.", "The lowest third of the modes, at 108 cm⁻¹ on average and with 36% of their kinetic energy on Nb, have a Grüneisen parameter of 31.15, and add 87.1 × 10⁻⁶/K to the mean coefficient. For the middle third (307 cm⁻¹, 79% on O) those are 0.83 and 2.0, and for the highest (594 cm⁻¹, 90% on O) 0.85 and 1.3. Each parameter may be off by 0.4 or more. Modes with a negative Grüneisen parameter cancel under 1% of what the rest adds.", "If the cell were held, the thermal pressure would grow by −28.56 along a, −15.05 along b and 314.01 along c, in MPa/K. The compliances that turn that into strain, at the volume of 0 K, are S₁₁ = 9.52, S₂₂ = 12.1, S₃₃ = 3.31, S₁₂ = −6.10, S₁₃ = −1.92 and S₂₃ = −0.11 per TPa.", "Zero-point motion changes the static crystal's volume by +0.58%, and warming to 300 K by a further +8.17%, which makes 15.12 Å³ per atom. The bulk modulus, 117.2 GPa in the static crystal, changes far more steeply with that than a crystal's usually does. So it isn't given when warm, and the coefficients, which are divided by it, are less sure. The heat capacity at 300 K is 19.5 J/(K·mol of atoms) at constant volume, and 40.8 at constant pressure.", "The calculated modes' frequencies follow, in cm⁻¹ at the volume of 0 K, with each one's Grüneisen parameter under an even pressure in brackets. At q = (0, 1/2, 0), which stands for 50.0% of the zone: 2 × 2 (501), 2 × 27 (14), 2 × 48 (1.01), 2 × 65 (3.98), 2 × 77 (6.06), 2 × 101 (1.16), 2 × 122 (2.50), 2 × 140 (5.37), 2 × 173 (−0.32), 2 × 185 (0.99), 2 × 243 (1.33), 2 × 276 (0.13), 2 × 279 (−0.44), 2 × 292 (0.69), 2 × 306 (0.21), 2 × 325 (0.69), 2 × 343 (1.47), 2 × 354 (1.37), 2 × 393 (0.93), 2 × 430 (1.24), 2 × 445 (2.06), 2 × 473 (1.11), 2 × 496 (1.58), 2 × 639 (0.38), 2 × 708 (0.48), 2 × 759 (0.42), 2 × 839 (0.37). At q = (0, 1/2, 1/2), which stands for 50.0% of the zone: 2 × 48 (4.49), 2 × 79 (2.35), 2 × 113 (0.07), 2 × 119 (0.41), 2 × 136 (2.01), 2 × 141 (−1.62), 2 × 163 (0.74), 2 × 198 (1.62), 2 × 224 (2.03), 2 × 229 (0.34), 2 × 236 (−0.39), 2 × 309 (0.12), 2 × 315 (2.49), 2 × 339 (1.64), 2 × 340 (0.14), 2 × 352 (0.54), 2 × 368 (1.82), 2 × 415 (0.04), 2 × 429 (0.77), 2 × 455 (1.30), 2 × 463 (0.45), 2 × 548 (0.65), 2 × 598 (0.82), 2 × 624 (0.54), 2 × 656 (0.75), 2 × 843 (0.78), 2 × 872 (0.66).", "In DFT the crystal has no imaginary mode at the wavevectors that were calculated for these numbers, at the volume that it has at rest. It is stable throughout the zone in the learned potentials PET-MAD and PET-OMat, on structures that the potentials relaxed and DFT didn't. Left out are defects, melting and other changes of phase, and any anharmonicity beyond the modes' shift with strain.", "A separate calculation of its harmonic spectrum, by frozen waves, found no imaginary mode at its own wavevectors.", "The remaining notes are on the crystal's structure and ground state.", "The crystal's relaxation began in space group P2_1/c with 18 atoms in the primitive cell, and ended within 0.03 Å of the higher symmetry of space group Pbam."]}, "run_times": {"this_property": ["The learned potential PET-OMAD, relaxation, and quasi-harmonic phonons in supercells (18-atom unit cell): 4.7 min on 4 vCPUs (AMD EPYC).", "The learned potential PET-MAD, relaxation, and quasi-harmonic phonons in supercells (18-atom unit cell): 6.2 min on 4 vCPUs (AMD EPYC).", "The learned potential PET-OMat, relaxation, and quasi-harmonic phonons in supercells (18-atom unit cell): 4.6 min on 4 vCPUs (AMD EPYC).", "r²SCAN single point (18 atoms, 120 k-points): 19 s on 4 vCPUs (AMD EPYC).", "r²SCAN single point, 31 runs (18 atoms, 120 k-points): 16 to 33 s each on 4 vCPUs (Intel Xeon), summing to 13 min.", "r²SCAN single point, 102 runs (36 atoms): from 13 s (30 k-points) to 55 s (36 k-points) on 16 vCPUs, summing to 49 min.", "Together these used 15 vCPU-hours."]}}